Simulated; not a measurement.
{"formula": "CsRbGa2Cl8", "space_group": "R-3", "property": "Bader charges", "method": {"name": "r²SCAN+rVV10, with Bader's analysis of the density", "program": "our DFT code", "known_error": "In our tests on over 100 crystals, our DFT code's and VASP's mean charges of an element differed by 0.01 e in the median, and by about 0.3 e at most, in perchlorates, where our DFT code's match a calculation with all the electrons."}, "notes": ["A Bader charge is not an oxidation state: in a salt it's usually smaller, and in an alloy it also counts how the atoms share the space.", "Our own script averages the atoms' charges, and gives any maximum of the density on a bond between two like atoms of a non-metal or metalloid to those atoms.", "The remaining notes are on the crystal's structure and ground state.", "The gap of a halide in r²SCAN+rVV10 is typically 25 to 35% too narrow, by our tests."], "structure": {"cell": {"a": 6.777, "c": 28.083}, "sites": [["Cs", "3a", 0, 0, 0], ["Rb", "3b", 0, 0, 0.5], ["Ga", "6c", 0, 0, 0.2577], ["Cl", "6c", 0, 0, 0.3354], ["Cl", "18f", 0.0002, 0.4085, 0.4356]], "relaxed_in": "r²SCAN+rVV10", "starting_structure": "a calculated one from the Alexandria database"}, "values": {"mean_charges_e": {"Cs": 0.89, "Rb": 0.89, "Ga": 1.65, "Cl": -0.63}, "mean_basin_volumes_Å3": {"Cs": 37.7, "Rb": 29.8, "Ga": 10.9, "Cl": 35.0}}, "ground_state": {"method": "r²SCAN+rVV10", "program": "our DFT code", "energy_above_hull_meV_per_atom": 8, "magnetic_order": "none"}, "run_times": {"this_property": ["Our DFT code, r²SCAN+rVV10 single point with Bader charges (12 atoms, 108 k-points): 31 s on 4 vCPUs (Intel Xeon)."]}}